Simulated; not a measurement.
{"formula": "K8NbPbAs5", "space_group": "C2/c", "property": "electric field gradients and quadrupole couplings", "method": {"name": "r²SCAN+rVV10", "program": "dft", "known_error": "In our tests on 74 crystals, 83 quadrupole couplings of various elements lay typically 10% from the measured ones, and within 25% four times in five, though small ones can be far off."}, "notes": ["The gradients are for atoms at rest. Vzz is the tensor's principal value of largest size. A coupling is the size of eQVzz/h, for the isotope's tabulated quadrupole moment Q (Stone, IAEA, INDC(NDS)-0833, 2021). A site's number counts its element's sites in the structure's order.", "Spin–orbit coupling is left out, which can move the gradients at and beside Pb. In our tests it moved some heavy elements' by next to nothing, and Bi's in Bi₂Se₃ by over half.", "We haven't compared a gradient at Pb with measurement, so the known error doesn't cover it."], "caution": "Some of these results are doubtful; see the notes after them.", "structure": {"cell": {"a": 31.476, "b": 9.311, "c": 13.365, "beta": 95.51}, "sites": [["K", "8f", 0.0192, 0.118, 0.3914], ["K", "8f", 0.0397, 0.4742, 0.1212], ["K", "8f", 0.0643, 0.171, 0.71], ["K", "8f", 0.1147, 0.4625, 0.8994], ["K", "8f", 0.1508, 0.1701, 0.4609], ["K", "8f", 0.1767, 0.0432, 0.7199], ["K", "8f", 0.224, 0.344, 0.8331], ["K", "8f", 0.2346, 0.4605, 0.5541], ["Nb", "8f", 0.157, 0.3383, 0.1825], ["Pb", "8f", 0.0899, 0.1116, 0.0353], ["As", "8f", 0.0285, 0.2592, 0.9217], ["As", "8f", 0.0934, 0.2053, 0.2391], ["As", "8f", 0.1416, 0.404, 0.6502], ["As", "8f", 0.1763, 0.2031, 0.0269], ["As", "8f", 0.2162, 0.3135, 0.3156]], "relaxed_in": "r²SCAN+rVV10", "starting_structure": "a measured one from the Crystallography Open Database"}, "values": {"sites": {"K1": {"Vzz_1e21_V_per_m2": -2.53, "asymmetry": 0.96, "isotope": "39K", "quadrupole_coupling_size_MHz": 3.69, "highest_NQR_line_MHz": 2.11}, "K2": {"Vzz_1e21_V_per_m2": -2.66, "asymmetry": 0.65, "isotope": "39K", "quadrupole_coupling_size_MHz": 3.88, "highest_NQR_line_MHz": 2.07}, "K3": {"Vzz_1e21_V_per_m2": -1.92, "asymmetry": 0.52, "isotope": "39K", "quadrupole_coupling_size_MHz": 2.8, "highest_NQR_line_MHz": 1.46}, "K4": {"Vzz_1e21_V_per_m2": -1.59, "asymmetry": 0.94, "isotope": "39K", "quadrupole_coupling_size_MHz": 2.32, "highest_NQR_line_MHz": 1.32}, "K5": {"Vzz_1e21_V_per_m2": 2.15, "asymmetry": 0.69, "isotope": "39K", "quadrupole_coupling_size_MHz": 3.14, "highest_NQR_line_MHz": 1.69}, "K6": {"Vzz_1e21_V_per_m2": -1.98, "asymmetry": 0.85, "isotope": "39K", "quadrupole_coupling_size_MHz": 2.89, "highest_NQR_line_MHz": 1.61}, "K7": {"Vzz_1e21_V_per_m2": 1.67, "asymmetry": 0.82, "isotope": "39K", "quadrupole_coupling_size_MHz": 2.43, "highest_NQR_line_MHz": 1.35}, "K8": {"Vzz_1e21_V_per_m2": -1.37, "asymmetry": 0.91, "isotope": "39K", "quadrupole_coupling_size_MHz": 1.99, "highest_NQR_line_MHz": 1.12}, "Nb": {"Vzz_1e21_V_per_m2": -2.23, "asymmetry": 0.88, "isotope": "93Nb", "quadrupole_coupling_size_MHz": 17.2, "highest_NQR_line_MHz": 2.69}, "Pb": {"Vzz_1e21_V_per_m2": -43.2, "asymmetry": 0.1}, "As1": {"Vzz_1e21_V_per_m2": 17.9, "asymmetry": 0.16, "Vzz_axis": "towards a neighbouring Pb", "isotope": "75As", "quadrupole_coupling_size_MHz": 135, "highest_NQR_line_MHz": 67.7}, "As2": {"Vzz_1e21_V_per_m2": 16.4, "asymmetry": 0.13, "Vzz_axis": "at 88° to its shortest bond (to Nb)", "isotope": "75As", "quadrupole_coupling_size_MHz": 123, "highest_NQR_line_MHz": 61.8}, "As3": {"Vzz_1e21_V_per_m2": -5.88, "asymmetry": 0.38, "Vzz_axis": "towards a neighbouring Nb", "isotope": "75As", "quadrupole_coupling_size_MHz": 44.2, "highest_NQR_line_MHz": 22.6}, "As4": {"Vzz_1e21_V_per_m2": 17.2, "asymmetry": 0.25, "Vzz_axis": "at 88° to its shortest bond (to Nb)", "isotope": "75As", "quadrupole_coupling_size_MHz": 129, "highest_NQR_line_MHz": 65.3}, "As5": {"Vzz_1e21_V_per_m2": -6.92, "asymmetry": 0.92, "Vzz_axis": "towards a neighbouring Nb", "isotope": "75As", "quadrupole_coupling_size_MHz": 52.0, "highest_NQR_line_MHz": 29.4}}}, "ground_state": {"method": "r²SCAN+rVV10", "program": "dft", "energy_above_hull_meV_per_atom": 0, "magnetic_order": "none"}, "notes_on_the_results": {"notes": ["By Löwdin's projections, As1's p orbital along the axis of Vzz holds 1.18 electrons, and the two across it 1.63 each on average; As2's p orbital along the axis of Vzz holds 1.21 electrons, and the two across it 1.49 each on average; As4's p orbital along the axis of Vzz holds 1.19 electrons, and the two across it 1.50 each on average. These counts move charge from anions to cations, so they compare only between sites with like neighbours, and to about 0.03 electron. In our tests such counts followed large changes of a gradient, but not always those of about 10%.", "Where the asymmetry is near 1, Vzz's sign and axis say little.", "The remaining notes are on the crystal's structure and ground state.", "Spin–orbit coupling narrows the gap in r²SCAN+rVV10 little, if at all. In our tests on such compounds of Pb, Bi or Po, that gap was typically 20 to 30% narrower than HSE06's, which may itself be too wide."]}, "run_times": {"this_property": ["r²SCAN+rVV10 single point with electric field gradients (60 atoms, 24 k-points): 2.5 min on 16 vCPUs (Intel Xeon).", "r²SCAN+rVV10 single point (60 atoms, 24 k-points): 3.3 min on 16 vCPUs (Intel Xeon).", "Together these used 93 vCPU-minutes."]}}